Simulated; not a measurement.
{"formula": "Y3RuIn3Si2", "space_group": "P-62m", "property": "electric field gradients and quadrupole couplings", "method": {"name": "r²SCAN", "program": "dft", "known_error": "In our tests on 74 crystals, 83 quadrupole couplings of various elements lay typically 10% from the measured ones, and within 25% four times in five, though small ones can be far off."}, "notes": ["The gradients are for atoms at rest. Vzz is the tensor's principal value of largest size. A coupling is the size of eQVzz/h, for the isotope's tabulated quadrupole moment Q (Stone, IAEA, INDC(NDS)-0833, 2021).", "Spin–orbit coupling is left out, which can move the gradients at and beside In. In our tests it moved some heavy elements' by next to nothing, and Bi's in Bi₂Se₃ by over half."], "caution": "Some of these results are doubtful; see the notes after them.", "values": {"sites": {"Y": {"Vzz_1e21_V_per_m2": 3.06, "asymmetry": 0.91}, "Ru": {"Vzz_1e21_V_per_m2": 5.45, "asymmetry": 0.0, "isotope": "101Ru", "quadrupole_coupling_size_MHz": 60.6, "highest_NQR_line_MHz": 18.2}, "In": {"Vzz_1e21_V_per_m2": -17.5, "asymmetry": 0.32, "Vzz_axis": "along c", "isotope": "115In", "quadrupole_coupling_size_MHz": 327, "highest_NQR_line_MHz": 54.0}, "Si": {"Vzz_1e21_V_per_m2": -2.9, "asymmetry": 0.0}}}, "structure": {"cell": {"a": 7.229, "c": 4.316}, "sites": [["Y", "3f", 0.4087, 0, 0], ["Ru", "1a", 0, 0, 0], ["In", "3g", 0.756, 0, 0.5], ["Si", "2d", "1/3", "2/3", 0.5]], "relaxed_in": "r²SCAN", "starting_structure": "a calculated one from the Alexandria database"}, "ground_state": {"method": "r²SCAN", "program": "dft", "energy_above_hull_meV_per_atom": 99, "magnetic_order": "none"}, "notes_on_the_results": {"notes": ["By Löwdin's projections, In's p orbital along the axis of Vzz holds 0.93 electrons, and the two across it 0.66 each on average. These counts move charge from anions to cations, so they compare only between sites with like neighbours, and to about 0.03 electron. In our tests such counts followed large changes of a gradient, but not always those of about 10%.", "At Y, Ru and Si, a coarser mesh of k-points may change the gradient by up to a quarter, or by 0.04 × 10²¹ V/m² where it is small.", "Where the asymmetry is near 1, Vzz's sign and axis say little."]}, "run_times": {"this_property": ["r²SCAN single point with electric field gradients (9 atoms, 2,736 k-points): 30 s on 16 vCPUs (Intel Xeon).", "r²SCAN single point with electric field gradients (9 atoms, 1,215 k-points): 54 s on 4 vCPUs (Intel Xeon).", "r²SCAN single point (9 atoms, 588 k-points): 46 s on 4 vCPUs (Intel Xeon).", "Together these used 15 vCPU-minutes."]}}